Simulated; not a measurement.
{"formula": "Ca2In7Sn2", "space_group": "C2/m", "property": "electric field gradients and quadrupole couplings", "method": {"name": "r²SCAN", "program": "dft", "known_error": "In our tests on 74 crystals, 83 quadrupole couplings of various elements lay typically 10% from the measured ones, and within 25% four times in five, though small ones can be far off."}, "notes": ["The gradients are for atoms at rest. Vzz is the tensor's principal value of largest size. A coupling is the size of eQVzz/h, for the isotope's tabulated quadrupole moment Q (Stone, IAEA, INDC(NDS)-0833, 2021). A site's number counts its element's sites in the structure's order.", "Spin–orbit coupling is left out, which can move the gradients at and beside In and Sn. In our tests it moved some heavy elements' by next to nothing, and Bi's in Bi₂Se₃ by over half.", "The remaining notes are on the crystal's structure and ground state.", "r²SCAN puts grey tin, the reference for Sn, about 0.1 eV per atom too far below white tin, the metal (against the real difference in Mehl et al., arXiv:2010.07168). So a metal's formation energy can be about 0.1 eV too high for each Sn atom, as our fit to measured intermetallics also finds, with a wide scatter. That changes its energy above the hull only where elemental Sn is a competing phase."], "caution": "Some of these results are doubtful; see the notes after them.", "structure": {"cell": {"a": 8.927, "b": 9.975, "c": 7.127, "beta": 108.09}, "sites": [["Ca", "4i", 0.2358, 0, 0.5013], ["In", "2a", 0, 0, 0], ["In", "4i", 0.3973, 0, 0.1374], ["In", "8j", 0.1719, 0.2564, 0.1672], ["Sn", "4h", 0, 0.2582, 0.5]], "relaxed_in": "r²SCAN", "starting_structure": "a calculated one from the Alexandria database"}, "values": {"sites": {"Ca": {"Vzz_1e21_V_per_m2": 0.85, "asymmetry": 0.43, "isotope": "43Ca", "quadrupole_coupling_size_MHz": 0.835, "highest_NQR_line_MHz": 0.176}, "In1": {"Vzz_1e21_V_per_m2": 20.6, "asymmetry": 0.01, "Vzz_axis": "at 84° to its shortest bond (to In)", "isotope": "115In", "quadrupole_coupling_size_MHz": 384, "highest_NQR_line_MHz": 64.0}, "In2": {"Vzz_1e21_V_per_m2": -3.07, "asymmetry": 0.65, "Vzz_axis": "at 23° to its shortest bond (to In)", "isotope": "115In", "quadrupole_coupling_size_MHz": 57.3, "highest_NQR_line_MHz": 9.21}, "In3": {"Vzz_1e21_V_per_m2": 4.21, "asymmetry": 0.67, "Vzz_axis": "at 89° to its shortest bond (to In)", "isotope": "115In", "quadrupole_coupling_size_MHz": 78.5, "highest_NQR_line_MHz": 12.6}, "Sn": {"Vzz_1e21_V_per_m2": 17.7, "asymmetry": 0.55}}}, "ground_state": {"method": "r²SCAN", "program": "dft", "energy_above_hull_meV_per_atom": 86, "magnetic_order": "none"}, "notes_on_the_results": {"notes": ["By Löwdin's projections, In1's p orbital along the axis of Vzz holds 0.44 electrons, and the two across it 0.69 each on average; In2's p orbital along the axis of Vzz holds 0.66 electrons, and the two across it 0.60 each on average; In3's p orbital along the axis of Vzz holds 0.58 electrons, and the two across it 0.67 each on average. These counts move charge from anions to cations, so they compare only between sites with like neighbours, and to about 0.03 electron. In our tests such counts followed large changes of a gradient, but not always those of about 10%.", "At Ca and Sn, a coarser mesh of k-points may change the gradient by up to a quarter, or by 0.04 × 10²¹ V/m² where it is small."]}, "run_times": {"this_property": ["r²SCAN single point with electric field gradients, 2 runs (11 atoms): 12 s (288 k-points) and 24 s (640 k-points) on 16 vCPUs (AMD EPYC).", "r²SCAN single point (11 atoms, 288 k-points): 22 s on 16 vCPUs (Intel Xeon).", "Together these used 15 vCPU-minutes."]}}